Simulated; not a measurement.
{"formula": "CaZn7O8", "space_group": "P3m1", "property": "band gap", "method": {"name": "HSE06, without phonons or spin–orbit coupling, but for the values that name the coupling", "program": "dft", "known_error": "In our tests on 31 oxides and halides of Zn, Cd, Ga, In, Ge, Sn or Sb, HSE06's gap was nearly always narrower than the measured one, by 0.55 eV on average."}, "notes": ["Whether the gap is direct is left open, since the calculated cell is nearly 4 copies of a smaller one, whose bands it folds together."], "values": {"band_gap_eV": 2.82, "gap_type": null, "least_direct_gap_eV": null, "band_gap_with_spin_orbit_eV": 2.8}, "structure": {"cell": {"a": 6.602, "c": 5.25}, "sites": [["Ca", "1a", 0, 0, 0], ["Zn", "1b", "1/3", "2/3", 0.4976], ["Zn", "3d", 0.5001, 0.4999, 0.9967], ["Zn", "3d", 0.8285, 0.1715, 0.5012], ["O", "1a", 0, 0, 0.4307], ["O", "1b", "1/3", "2/3", 0.8796], ["O", "3d", 0.4987, 0.5013, 0.3764], ["O", "3d", 0.8196, 0.1804, 0.873]], "relaxed_in": "r²SCAN", "starting_structure": "a calculated one, made by putting other elements into a structure from the Materials Project or the Crystallography Open Database and relaxing it with the learned potential PET-OMat"}, "ground_state": {"method": "r²SCAN", "program": "dft", "energy_above_hull_meV_per_atom": 39, "band_gap_eV": 1.55, "magnetic_order": "none"}, "notes_on_the_results": {"notes": ["The gap with spin–orbit coupling is HSE06's, less the 0.02 eV that the coupling takes from the gap in r²SCAN on this structure."]}, "run_times": {"this_property": ["HSE06 single point (16 atoms, 60 k-points): 31 s on 16 vCPUs (AMD EPYC).", "r²SCAN+SOC single point with band energies (16 atoms, 60 k-points, with a search for the band edges): 2.0 min on 16 vCPUs (Intel Xeon).", "Together these used 40 vCPU-minutes.", "Of these, the runs added for a study of the band edges with spin–orbit coupling used 32 vCPU-minutes."]}}